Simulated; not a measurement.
{"formula": "Gd3AmZr4O14", "space_group": "R-3m", "property": "effective masses", "method": {"name": "r²SCAN without spin–orbit coupling or phonons, as the bare bands' conductivity masses, averaged over each edge's carriers at 300 K", "program": "The DFT code and BoltzTraP2 26.3.1"}, "notes": ["A carrier's mass is the harmonic mean over directions.", "The distance to the next band is the least at one k-point, among the states within 0.1 eV of the edge.", "A density-of-states mass is that of one band with both spins which would hold as many carriers.", "The moments are held in their order, which a real crystal may have lost at 300 K. Another order, even of nearly the same energy, can halve or double a heavy mass.", "In reality an actinide's 5f bands are much changed by spin–orbit coupling and by correlation, which are left out, so the figures for any edge that is made of them are only a rough guide.", "The remaining notes are on the crystal's structure and ground state.", "Nearly all the compounds of Am from which the hull is built are copies of like elements' compounds, so a missing competing phase is likelier than usual.", "A partly filled 5f shell has several states in r²SCAN, and a calculation can end in one that is up to 0.1 eV per atom above the lowest, with another gap and another ranking of the magnetic orders. In our tests against measurement, r²SCAN bound trivalent americium too weakly, by about 0.8 eV for each Am atom, and tetravalent by 0.4. So it can make americium divalent where it really isn't.", "The ground state's moments on americium are the spins alone, without the orbital moments that spin–orbit coupling brings. In trivalent americium, the usual kind, the orbital moment cancels the spin, so americium may really have no moment.", "r²SCAN puts the filled 5f levels of americium too high and the empty ones too low, so the real gap may be much wider than r²SCAN's, as it was by 1.5 to 2 eV in our tests of three dioxides.", "With spin–orbit coupling a gap in r²SCAN is usually too narrow, so it needn't be nearer the real one than the gap without.", "r²SCAN can choose the wrong magnetic order, or give one to a crystal that really has none."], "caution": "Some of these results are doubtful; see the notes after them.", "values": {"electron_mass_mₑ": 12, "electron_masses_by_direction_mₑ": {"in the ab plane": 9.0, "along c": 42}, "electron_density_of_states_mass_mₑ": 5.4, "effective_density_of_conduction_states_at_300_K_per_cm3": 3.1e+20, "conduction_bottom_at": "Γ", "distance_to_the_next_conduction_band_of_its_spin_eV": 0.88, "distance_to_the_conduction_bottom_of_the_other_spin_eV": 0.83, "hole_mass_mₑ": 22, "hole_masses_by_direction_mₑ": {"in the ab plane": 44, "along c": 11}, "hole_density_of_states_mass_mₑ": 11, "effective_density_of_valence_states_at_300_K_per_cm3": 9.4e+20, "valence_top_at": "Γ", "distance_to_the_next_valence_band_of_its_spin_eV": 0.12, "distance_to_the_valence_top_of_the_other_spin_eV": 1.82}, "structure": {"cell": {"a": 7.492, "c": 18.351}, "sites": [["Gd", "9d", 0.5, 0, 0.5], ["Am", "3a", 0, 0, 0], ["Zr", "3b", 0, 0, 0.5], ["Zr", "9e", 0.5, 0, 0], ["O", "6c", 0, 0, 0.1269], ["O", "18h", 0.1413, 0.8587, 0.4456], ["O", "18h", 0.1411, 0.8589, 0.6965]], "relaxed_in": "r²SCAN", "starting_structure": "a guess, made by putting other elements into another crystal's structure, with its cell estimated from like compounds, by learned potentials and a fit to DFT's volumes"}, "ground_state": {"method": "r²SCAN", "program": "dft", "energy_above_hull_meV_per_atom": 15, "magnetic_order": "ferrimagnetic", "kind_of_order_is_decided_in_this_method": false}, "notes_on_the_results": {"notes": ["HSE06 puts a band edge in another valley, so the masses may differ from these.", "HSE06 puts the conduction bottom in the other spin, so the electrons' masses may differ from these.", "The gap of these bands, 0.92 eV, is well under HSE06's, 3.44, so their edges may be other states than the real ones, or have other shapes.", "The remaining notes are on the crystal's structure and ground state.", "The magnetic order is undecided, since the lowest states are too close to rank with confidence.", "The gap depends on the order: in r²SCAN and on the same k-points, another state, with opposed spins and no net moment, has a gap that is 0.05 eV wider."], "on_the_method": {"known_error": "We have no test on magnets or on bands as narrow as its electrons' and holes', whose masses depend strongly on the functional, and whose real carriers often hop as small polarons."}}, "run_times": {"this_property": ["r²SCAN single point with band energies, 4 runs (22 atoms, 128 k-points, spin-polarised): from 27 s (bands at 32 k-points) to 99 s (bands at 320 k-points) on 16 vCPUs, summing to 3.9 min.", "BoltzTraP2, band interpolation and Boltzmann transport (22 atoms, 4 bands, 76 irreducible k-points): 3 s on 4 vCPUs (AMD EPYC).", "Together these used 63 vCPU-minutes."]}}